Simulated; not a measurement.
{"title": "Selective deposition: binding and first reactions of HfCl₄ [hafnium tetrachloride] on bare TiC(100)", "notation": "A star marks what is bound to the surface.", "series": [{"series": "Selective deposition: HfCl₄ [hafnium tetrachloride] on each surface", "what_changes": "the surface"}, {"series": "Selective deposition: each precursor on bare TiC(100)", "what_changes": "the precursor"}], "method": {"slab": "The slab was cut from the bulk crystal, with 4 atomic layers. The lowest 2 are held at the bulk's places. For this record DFT relaxed all but the 52 held atoms of the slab's 104 (Ti₅₂C₅₂), in a periodic cell of 11.02 by 11.02 Å at 90° (1.21 nm²) that is 25 Å high.", "dft": "Plane-wave PAW DFT, with a cutoff of 510 eV (around which the plane waves fade out), a 3×3 mesh of k-points centred on Γ, Gaussian smearing of 0.2 eV and a dipole correction. Each gas is one molecule in a box, at the same cutoff. Structures were converged on r²SCAN+rVV10's own forces, to 0.03 eV/Å unless a doubt says otherwise, by our optimiser, in which a learned potential only chooses the next point. Each energy is then a single point with a search for lower electronic states, magnetic ones included. The values in optB88-vdW, rev-vdW-DF2 and RPBE are such single points on r²SCAN+rVV10's structures, and not those methods' own minima or saddles. RPBE has no dispersion term, so can put a state that dispersion binds, as it does a large adsorbed molecule, far too high.", "search_for_poses": "Poses of the whole molecule were proposed by the learned potential PET-MAD-S 1.6.0 and another learned potential, from 208 starts and by brief heating. DFT relaxed 2 of the lowest. The bound state is the lowest that stayed whole, of those and of the reactions' own starts, and a lower one may exist.", "search_for_reactions": "The sorts of reaction were chosen by rule, from the molecule's groups and the face's sites. Each was searched with the potential PET-MAD (PET-MAD-S 1.6, learned from r²SCAN without spin), with D3(BJ) added, from many docked starts at a few sites of each kind and from the lowest poses, by climbing from half-made bonds and by driving them. DFT followed the likeliest paths of the likeliest sorts, going by their tops and by how firmly their products are held. A product is its own path's, and a lower one may lie at another site. A saddle has a negative curvature in DFT, and was followed down on both sides. No barrier was searched for between the gas, the bound state and a path's own start. A lower path, or another reaction altogether, may exist.", "warnings": "The optimiser's points go through the program's interface for dynamics, which can warn of a trajectory's energy whenever the search jumps to an unrelated structure. A real change of electronic state at a given structure shows against its single point, and is then listed as a doubt.", "states": "All of these are r²SCAN+rVV10's, unless a key names another method. An atom's number is its place in the cell, and a bonded neighbour is any atom within about 1.3 times the sum of the covalent radii, which at a saddle can be a mere contact. Energies count from the surface before the step, with any arriving gas far away. An imaginary wavenumber is from DFT's curvature along a direction that the optimiser's model gave, so its size is a lower limit. Where a molecule has no bound empty level, its LUMO is a state of its box. A d band's centre is taken from 10 eV below the Fermi level to 5 eV above. The dipole is the whole cell's, and is positive where its positive end is on top. Lists of vibrations hold the other atoms still, and so can give a smaller imaginary one. Positions are those of the molecule and the atoms that hold it, with the vacuum along +z."}, "known_errors": ["This method's transition states missed our check against measurements: r²SCAN+rVV10 put 18 of 19, mostly of small molecules on silicon and metals, lower against the gas than experiments do, and was off by 0.38 eV on average (76% of their mean size, or 3.7 decades in a rate at 250 °C), and rev-vdW-DF2 by 0.30 eV (59%). A second check judged r²SCAN+rVV10's mean errors by pass marks that we fixed beforehand. Its measurements are mostly of small molecules, and its desorptions mostly of weakly bound ones, near 200 K. The 55 free-energy barriers to desorption from metals were 22% off, mostly too high, which passes, but is no better than guessing one value for all (rev-vdW-DF2 was 30% off, mostly too low, and misses). Without Au and Ag r²SCAN+rVV10's error is 32%, which would miss. The 31 on bare oxides and graphite were 18% off, which passes (rev-vdW-DF2 was 29% off, and misses). The 20 prefactors of desorption were 1.5 decades off, mostly too high, which only just passes, but is no better than guessing one value for all. The 16 free-energy barriers to a first reaction on metals were 26% off, mostly too low, which misses (rev-vdW-DF2 was 26% off, mostly too low, and misses). The 14 free-energy barriers to a layer's decomposition on metals were 51% off, mostly too high, which misses, and is no better than guessing one value for all (rev-vdW-DF2 was 50% off, and misses). The worst was four times too high, in a perfect layer that left its fragments no free site, and 3 more layers gave no value. The 10 chances that a precursor reacts at a collision were 4.2 decades off, too high in 8, which misses, and is no better than guessing one value for all (rev-vdW-DF2 was 4.0 decades off, too high in 8, and misses). About half of those references are our estimates from the dose that saturates a face, whereas the calculation is for its best site. The 12 chances that H₂ or CH₄ reacts at a collision with a metal were 1.6 decades off, too high in 12, which passes (rev-vdW-DF2 was 1.0 decades off, too high in 10, and passes). The 43 full layers' densities were 27% off, which misses. On metals the outcome was right for 42 of 43 molecules that react on heating, and 18 of 27 that leave whole, which misses. Another 5 of its slowest cases hadn't ended. No rate was checked for a precursor of Mo, Ru or Hf, on a native oxide, or for any precursor on a layer.", "In r²SCAN+rVV10, 39 bound states moved by 0.02 eV on average (1% of the binding), and by 0.2 eV at most. The tops of 34 fastest reactions moved by 0.11 eV (11% of the barrier): four were lower by 0.1 to 0.5 eV, and three were higher, the worst by 0.8 and 1.2 eV. Once a slower reaction's top fell by 0.5 eV, which made it the fastest. Both searches share their potentials and their rules for sites, so they can miss the same path.", "Outside the rates, energies are electronic ones, extrapolated to no smearing, with no zero-point, thermal or entropy terms and no spin–orbit coupling. They hold for this slab and coverage, and the slab's size wasn't varied for this case.", "The face is one ideal slab, without steps, defects or impurities other than any that its description names, and it carries one such molecule in each cell.", "These are calculated steps on ideal slabs, and no forecast of whether or where a film grows, even where the methods agree. A rule that we built on such steps called 22 of 50 published cases of selective deposition rightly (44%), where always saying “no selectivity” gets 25."], "binding": {"value": {"quantity": "adsorption energy, which is negative where it binds. With its sign turned it's the barrier to desorption, if none lies in the way of adsorption", "eV": {"r²SCAN+rVV10": -2.83, "optB88-vdW": -2.68, "rev-vdW-DF2": -2.57, "RPBE": -0.77}, "agreement": "The slab's 3 methods with dispersion agree on the sign, and span 0.26 eV, or 9% of r²SCAN+rVV10's value. RPBE, without dispersion, has the same sign as r²SCAN+rVV10."}, "relaxed_poses_above_the_lowest_in_r²SCAN+rVV10_eV": "0.00, 0.00. These are the relaxations' own energies, before any search for a lower magnetic state.", "held_by": "1 bond between its Hf and the face's C and 4 bonds between its Cl and the face's Ti", "shortest_distances_Å": {"its Hf to the face's C": 2.09, "its Cl to the face's Ti": 2.65}, "its_most_stretched_bond": "Hf–Cl, by 6%", "states": {"the surface alone": {"bonded_neighbours_Å": {"Ti79": "C66 2.08, C92 2.16, C102 2.16, C104 2.16, C101 2.16", "C92": "Ti79 2.16, Ti84 2.16, Ti80 2.16, Ti83 2.16, Ti58 2.20"}, "bader_charges_e": {"Ti79": 1.78, "C92": -1.74}, "work_function_eV": 4.5, "d_band_centres_from_the_fermi_level_eV": {"Ti79": 1.31}, "dipole_e_Å": -0.26}, "the free molecule": {"bonded_neighbours_Å": {"Hf105": "Cl109 2.30, Cl106 2.30, Cl108 2.30, Cl107 2.30", "Cl107": "Hf105 2.30"}, "bader_charges_e": {"Hf105": 2.39, "Cl107": -0.6}, "homo_lumo_gap_eV": {"r²SCAN+rVV10": 5.88}}, "the bound molecule": {"bonded_neighbours_Å": {"Ti79": "C101 2.10, C66 2.14, C104 2.19, C102 2.19, C92 2.24, Cl107 2.65", "C92": "Hf105 2.09, Ti80 2.24, Ti84 2.24, Ti79 2.24, Ti83 2.24, Ti58 2.36", "Hf105": "C92 2.09, Cl109 2.43, Cl108 2.43, Cl107 2.43, Cl106 2.43", "Cl107": "Hf105 2.43, Ti79 2.65"}, "bader_charges_e": {"Ti79": 1.8, "C92": -1.92, "Hf105": 2.25, "Cl107": -0.68, "sum over the atoms from the gas": -0.47}, "work_function_eV": 5.04, "dipole_e_Å": -0.6}}, "vibrations": {"method": "r²SCAN+rVV10, harmonic, with imaginary wavenumbers written as negative", "moving_atoms": "CCl4Hf", "zero_point_energy_less_the_reactants_eV": 0.04, "wavenumbers_per_cm": [669, 529, 529, 323, 311, 311, 289, 180, 162, 153, 153, 137, 122, 121, 117, 78, 74, 74]}, "positions_Å": "Ti58 0.42 8.90 10.33; C66 -1.68 8.48 10.34; Ti79 -1.77 8.46 12.48; Ti80 -0.01 11.09 12.48; Ti83 0.86 6.71 12.48; Ti84 2.61 9.34 12.48; C92 0.42 8.90 12.69; C101 -3.83 8.04 12.48; C102 -2.15 10.62 12.47; C104 -1.30 6.32 12.47; Hf105 0.42 8.90 14.78; Cl106 2.78 9.36 15.13; Cl107 -1.93 8.43 15.13; Cl108 0.89 6.54 15.13; Cl109 -0.04 11.25 15.13"}, "reactions": [{"sort": "scission of its Hf–Cl bond", "equation": "HfCl₄ → HfCl₃* + Cl*", "reacting_bonds": {"where_the_path's_search_began": "with the molecule's Hf brought to a Ti atom bonded to five C and eight Ti, and its Cl to a C atom bonded to five Ti", "bonds_to_break": ["Hf105–Cl107"], "pairs_that_the_search_drew_together": ["Hf105–Ti87", "Cl107–C95"]}, "outcome": "One saddle was found on the path.", "values": [{"quantity": "barrier, from the bound molecule to the highest saddle", "eV": {"r²SCAN+rVV10": 1.75, "optB88-vdW": 1.6, "rev-vdW-DF2": 1.62, "RPBE": 1.4}, "agreement": "The slab's 3 methods with dispersion span 0.15 eV, or 9% of r²SCAN+rVV10's value."}, {"quantity": "energy of the highest saddle, from the reactants apart", "eV": {"r²SCAN+rVV10": -1.09, "optB88-vdW": -1.09, "rev-vdW-DF2": -0.94, "RPBE": 0.64}, "agreement": "The slab's 3 methods with dispersion agree on the sign, and span 0.15 eV, or 14% of r²SCAN+rVV10's value. RPBE, without dispersion, has the opposite sign to r²SCAN+rVV10."}, {"quantity": "reaction energy with all the products on the surface, from the reactants apart", "eV": {"r²SCAN+rVV10": -1.21, "optB88-vdW": -1.2, "rev-vdW-DF2": -1.04, "RPBE": 0.46}, "agreement": "The slab's 3 methods with dispersion agree on the sign, and span 0.17 eV, or 14% of r²SCAN+rVV10's value. RPBE, without dispersion, has the opposite sign to r²SCAN+rVV10."}], "notes": ["In the potential, 2 of the 24 paths that were found reached the product with no saddle."], "states": [{"state": "the path's start", "is": "a minimum", "energy_eV": -2.83, "lengths_Å": {"Hf105–Cl107": 2.43, "Hf105–Ti87": 3.21, "Cl107–C95": 3.29}, "bonded_neighbours_Å": {"Ti87": "C95 2.10, C74 2.14, C99 2.19, C96 2.20, C100 2.24, Cl107 2.66", "C95": "Ti87 2.10, Ti82 2.14, Ti86 2.17, Ti83 2.18, Ti61 2.18", "Hf105": "C100 2.09, Cl107 2.43, Cl108 2.43, Cl109 2.43, Cl106 2.43", "Cl107": "Hf105 2.43, Ti87 2.66"}, "bader_charges_e": {"Ti87": 1.8, "C95": -1.7, "Hf105": 2.25, "Cl107": -0.68, "sum over the atoms from the gas": -0.47}, "work_function_eV": 5.04, "dipole_e_Å": -0.6, "other_bonds_since_the_reactants": "Ti87–Cl107, Ti88–Cl109, Ti90–Cl108, Ti91–Cl106 and C100–Hf105 formed"}, {"state": "the saddle", "is": "a saddle", "energy_eV": -1.09, "lengths_Å": {"Hf105–Cl107": 3.99, "Hf105–Ti87": 3.36, "Cl107–C95": 2.94}, "imaginary_wavenumber_per_cm": 75, "bonded_neighbours_Å": {"Ti87": "C74 2.08, C95 2.11, C99 2.16, C96 2.22, C100 2.25", "C95": "Ti86 2.11, Ti87 2.11, Ti61 2.12, Ti82 2.13, Ti83 2.22", "Hf105": "C100 2.09, Cl106 2.34, Cl108 2.34, Cl109 2.35", "Cl107": "Ti83 2.47"}, "bader_charges_e": {"Ti87": 1.77, "C95": -1.65, "Hf105": 2.21, "Cl107": -0.68, "sum over the atoms from the gas": -0.4}, "work_function_eV": 5.05, "dipole_e_Å": -0.61, "other_bonds_since_the_reactants": "Ti83–Cl107, Ti88–Cl109, Ti91–Cl106 and C100–Hf105 formed"}, {"state": "the path's end", "is": "a minimum", "energy_eV": -1.21, "lengths_Å": {"Hf105–Cl107": 5.0, "Hf105–Ti87": 3.43, "Cl107–C95": 3.28}, "bonded_neighbours_Å": {"Ti87": "C74 2.06, C95 2.11, C99 2.17, C96 2.19, C100 2.24", "C95": "Ti87 2.11, Ti86 2.13, Ti82 2.16, Ti61 2.17, Ti83 2.21", "Hf105": "C100 2.10, Cl106 2.33, Cl108 2.34, Cl109 2.34", "Cl107": "Ti83 2.33"}, "bader_charges_e": {"Ti87": 1.76, "C95": -1.69, "Hf105": 2.2, "Cl107": -0.66, "sum over the atoms from the gas": -0.38}, "work_function_eV": 5.07, "dipole_e_Å": -0.63, "other_bonds_since_the_reactants": "Ti83–Cl107, Ti88–Cl109, Ti91–Cl106 and C100–Hf105 formed"}], "vibrations_at_its_top": {"method": "r²SCAN+rVV10, harmonic, with imaginary wavenumbers written as negative", "moving_atoms": "CCl4Hf", "zero_point_energy_less_the_reactants_eV": 0.02, "wavenumbers_per_cm": [650, 524, 508, 369, 359, 350, 215, 155, 125, 123, 112, 103, 88, 78, 67, 60, 23, -57]}, "positions_Å": {"the saddle": "Ti61 1.26 4.67 10.30; C74 3.40 5.09 10.35; Ti82 -0.84 4.21 12.39; Ti83 0.86 6.78 12.57; Ti86 1.68 2.53 12.37; Ti87 3.32 5.07 12.43; Ti88 5.05 7.70 12.44; Ti91 7.70 5.95 12.46; C95 1.26 4.60 12.42; C96 2.99 7.26 12.41; C99 3.79 2.95 12.47; C100 5.50 5.51 12.74; Hf105 5.61 5.64 14.82; Cl106 7.91 5.88 15.17; Cl107 1.66 6.21 14.84; Cl108 5.08 3.52 15.65; Cl109 4.84 7.82 15.25", "the path's end": "Ti61 1.26 4.68 10.31; C74 3.40 5.09 10.34; Ti82 -0.84 4.22 12.40; Ti83 0.85 6.79 12.64; Ti86 1.69 2.54 12.38; Ti87 3.35 5.07 12.39; Ti88 5.05 7.68 12.45; Ti91 7.71 5.95 12.44; C95 1.29 4.63 12.47; C96 2.96 7.22 12.46; C99 3.79 2.95 12.46; C100 5.51 5.51 12.73; Hf105 5.71 5.61 14.81; Cl106 7.99 5.95 15.16; Cl107 0.84 6.72 14.97; Cl108 5.18 3.47 15.59; Cl109 4.69 7.65 15.32"}}], "rates": {"about": "Rates are by transition-state theory, from each named method's energies on r²SCAN+rVV10's structures, with a value for each temperature. The spread is the range of the methods' logarithms. rev-vdW-DF2 and optB88-vdW are close kin, so their agreement shows little. Gases are ideal, with their translation, rigid rotation, symmetry number and spin. Calculated vibrations are r²SCAN+rVV10's harmonic ones, of the whole molecule and of the surface's light atoms that it engages. A small imaginary one counts as real, and any under 50 cm⁻¹ is raised to that. Every site is taken to cover 0.2 nm², to match the calculated one, to ignore its neighbours and to trap each molecule that strikes it while it's empty. Desorption follows from that by detailed balance. “At once” marks a constant over kT/h, about 10¹³ s⁻¹, where this theory fails and no spread is given. A reaction's rate is how fast an unreacted site is converted for good, if that were its only reaction. A product can fall back until its by-product leaves, or until a further step uses it up, which is assumed to take a second. Only the time that a site spends unreacted is counted, so a rate can exceed that step's. The rate includes the wait for a molecule, so it can't exceed the collisions, and methods that all reach that limit may still differ on the barrier. Tunnelling, other conformers and a weakly bound molecule's free gliding are left out, so the spread isn't the whole error. These are single steps on an ideal face, and not rates of growth.", "celsius": [150, 250, 350, 450], "gas_pressure_Pa": 10, "log10_collisions_with_a_site_per_second": [4.2, 4.1, 4.1, 4.0], "the_whole_molecule": {"vibrations": "calculated", "entropy_of_adsorption_J_per_mol_K_at_250_C_and_1_bar": -200, "desorption": {"log10_prefactor_per_second_at_250_C": 18.3, "arrhenius_activation_energy_eV_at_250_C": {"r²SCAN+rVV10": 2.72, "rev-vdW-DF2": 2.45, "optB88-vdW": 2.57}, "log10_rate_constant_per_second": {"r²SCAN+rVV10": [-14.1, -7.9, -3.7, -0.7], "rev-vdW-DF2": [-10.9, -5.3, -1.5, 1.2], "optB88-vdW": [-12.3, -6.4, -2.5, 0.4], "spread": [3.2, 2.6, 2.2, 1.9]}}, "log10_share_of_sites_taken_if_it_did_not_react": {"r²SCAN+rVV10": [0.0, 0.0, 0.0, 0.0], "rev-vdW-DF2": [0.0, 0.0, 0.0, 0.0], "optB88-vdW": [0.0, 0.0, 0.0, 0.0], "spread": [0.0, 0.0, 0.0, 0.0]}}, "reactions": [{"equation": "HfCl₄ → HfCl₃* + Cl*", "note": "By r²SCAN+rVV10 at 150 °C its product mostly falls back, so its rate rests on the assumed further step, and would be higher if that is quicker.", "vibrations": "calculated", "over_its_transition_state_from_the_bound_molecule": {"log10_prefactor_per_second_at_250_C": 13.7, "arrhenius_activation_energy_eV_at_250_C": {"r²SCAN+rVV10": 1.74, "rev-vdW-DF2": 1.62, "optB88-vdW": 1.59}, "log10_rate_constant_per_second": {"r²SCAN+rVV10": [-7.0, -3.1, -0.4, 1.6], "rev-vdW-DF2": [-5.6, -1.9, 0.6, 2.4], "optB88-vdW": [-5.3, -1.6, 0.8, 2.6], "spread": [1.7, 1.5, 1.2, 1.0]}}, "log10_reverse_rate_constant_per_second": {"r²SCAN+rVV10": [10.7, 11.0, 11.2, 11.3], "rev-vdW-DF2": [11.0, 11.2, 11.4, 11.5], "optB88-vdW": [10.9, 11.1, 11.3, 11.4], "spread": [0.3, 0.2, 0.2, 0.2]}, "log10_rate_of_first_reaching_its_product_per_site_per_second": {"r²SCAN+rVV10": [-7.0, -3.1, -0.4, 1.6], "rev-vdW-DF2": [-5.6, -1.9, 0.6, 2.4], "optB88-vdW": [-5.3, -1.6, 0.8, 2.6], "spread": [1.7, 1.5, 1.2, 1.0]}, "log10_rate_per_site_per_second": {"r²SCAN+rVV10": [-17.7, -14.1, -11.6, -9.8], "rev-vdW-DF2": [-16.6, -13.1, -10.8, -9.1], "optB88-vdW": [-16.1, -12.7, -10.5, -8.8], "spread": [1.6, 1.4, 1.1, 1.0]}}]}, "run_times": ["placing of the adsorbate's starts, by geometry alone: 2 s on 4 vCPUs (AMD EPYC).", "relaxations with a learned potential, and not DFT, 2 runs (109 atoms): 2 to 27 s each on one shared H100.", "anneals by molecular dynamics, and relaxations with a learned potential, and not DFT, 2 runs (109 atoms): 42 to 59 s each on one shared H100.", "search for poses with the learned potential PET-MAD-S 1.6.0 and D3 (109 atoms): 844 s on 16 vCPUs (AMD EPYC).", "r²SCAN+rVV10 relaxation, with the learned potential PET-MAD choosing the steps, 3 runs (104 to 109 atoms): 152 to 433 s each on 16 vCPUs (AMD EPYC, Intel Xeon).", "r²SCAN+rVV10 single point, with a search for lower electronic states, 5 runs (104 to 109 atoms): 467 to 1,699 s each on 16 vCPUs (AMD EPYC, Intel Xeon).", "r²SCAN+rVV10 relaxation of a molecule in the DFT code, with the learned potential PET-MAD choosing the steps (5 atoms): 25 s on 8 vCPUs (AMD EPYC).", "r²SCAN+rVV10 single point of a molecule in the DFT code, with a search for lower electronic states (5 atoms): 30 s on 8 vCPUs (AMD EPYC).", "search for the step's paths with the learned potential PET-MAD and D3(BJ) (109 atoms): 2,519 s on 16 vCPUs (Intel Xeon).", "r²SCAN+rVV10 search for saddles and their ends in the DFT code, with the learned potential PET-MAD choosing the steps (109 atoms): 6,475 s on 32 vCPUs (Intel Xeon).", "rev-vdW-DF2 single point of a molecule in the DFT code, with a search for lower electronic states (5 atoms): 24 s on 8 vCPUs (AMD EPYC).", "optB88-vdW single point of a molecule in the DFT code, with a search for lower electronic states (5 atoms): 24 s on 8 vCPUs (AMD EPYC).", "RPBE single point of a molecule in the DFT code, with a search for lower electronic states (5 atoms): 12 s on 8 vCPUs (AMD EPYC).", "rev-vdW-DF2 single point, with a search for lower electronic states, 2 runs (104 to 109 atoms): 652 to 811 s each on 16 vCPUs (Intel Xeon).", "optB88-vdW single point, with a search for lower electronic states, 2 runs (104 to 109 atoms): 299 to 304 s each on 16 vCPUs (AMD EPYC).", "RPBE single point, with a search for lower electronic states, 2 runs (104 to 109 atoms): 353 to 1,337 s each on 16 vCPUs (AMD EPYC, Intel Xeon).", "rev-vdW-DF2 single points on 3 structures in the DFT code, with a search for lower electronic states (109 atoms): 3,026 s on 16 vCPUs (Intel Xeon).", "optB88-vdW single points on 3 structures in the DFT code, with a search for lower electronic states (109 atoms): 3,398 s on 16 vCPUs (Intel Xeon).", "RPBE single points on 3 structures in the DFT code, with a search for lower electronic states (109 atoms): 911 s on 16 vCPUs (AMD EPYC).", "r²SCAN+rVV10 force constants by finite differences in the DFT code, 5 runs (104 to 109 atoms): 279 to 3,259 s each on 16 vCPUs (AMD EPYC, Intel Xeon).", "r²SCAN+rVV10 force constants by finite differences in the DFT code (5 atoms): 136 s on 8 vCPUs (Intel Xeon)."]}